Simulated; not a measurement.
{"material": "amorphous Al₀.₇Ga₀.₃O₁.₅ on Ge", "family": "amorphous insulators on silicon, germanium and other cubic channels", "design": {"channel": "Ge", "host": "Al", "guest": "Ga", "share": 0.3, "nitrogen": 0}, "what": "one cell of amorphous Al₀.₇Ga₀.₃O₁.₅", "formula": "Al35Ga15O75", "method": "Quenched from the melt with the learned potential PET-MAD, which also gave the vibrations, and relaxed with its cell in r²SCAN (our DFT code). The gap with vibrations is from one snapshot, so its difference from the gap at rest is noisy. A gap is at Γ. It passes over one filled level for every 20 anions, and up to as many empty ones that are spread over fewer than ten atoms. Our DFT code is version 0.2.0, and VASP is version 6.6.1, in our patched build r10. PET-MAD gives forces in two ways, as the gradient of its energy and by a quicker direct prediction, which needn't agree with it. This cell was quenched with the gradient, and the glasses in the method's own check against measurements with the direct forces. The optical permittivity is from r²SCAN in VASP.", "check_against_measurements": {"summary": "This method failed its check, against internal photoemission from one group on 12 channels and photoemission from seven groups on silicon. Between channels, a change in the insulator's conduction edge over the channel's valence edge was 0.68 eV off (root mean square), where 0.5 was allowed and predicting no change gives 0.70. A change of insulator was 0.69 eV off for electrons, against 0.64, and 0.87 for holes, against 0.92. Without silica, both were about twice as far off as predicting no change. Against internal photoemission, the conduction edges of insulators other than silica lay 0.5 eV too low on silicon, on average, and 0.5 eV too high on germanium. Barriers for holes were 0.7 eV too high on average, and Al₂O₃'s and HfO₂'s on silicon 0.9 to 2.3 eV too high. Nine of the alloy channels weren't compared, SiGe among them. The channel's gap, which the barrier for electrons subtracts, is unchecked, as are the density, the permittivity and the bonds.", "properties": {}}, "caveats": ["By our own rule, a cell is partly crystallised if its cations' strongest Bragg peak is over half a perfect crystal's. Glassy ones have 0.15 to 0.4 of it, and some lie between.", "The hybrid's gaps of these glasses can miss those of real films by about 2 eV either way. Silica's is 9.9 eV against a measured 8.9 (Afanas'ev and Stesmans, 2000)."], "quench_ps": 13.8, "partly_crystallised": false, "density_g_cm3": 3.467, "optical_permittivity_zz": 2.799, "gap_ev": {"r2scan": 3.338, "hse06": 4.455, "dielectric_dependent_pbe0": 6.279, "dielectric_dependent_pbe0_with_vibrations": 6.145}, "cations": {"Al": {"anions_around": 4.314, "median_bond_angstrom": 1.791}, "Ga": {"anions_around": 4.333, "median_bond_angstrom": 1.885}}, "largest_force_left_ev_angstrom": 0.046, "structure_from_learned_potential": {"lattice_angstrom": [[11.545, 0.0, 0.0], [0.0, 11.545, 0.0], [0.0, 0.0, 11.545]], "sites_fractional": [["O", 0.9991, 0.2475, 0.81], ["O", 0.0508, 0.6104, 0.2299], ["Ga", 0.5797, 0.5392, 0.3232], ["O", 0.7592, 0.25, 0.1801], ["Al", 0.1325, 0.3001, 0.223], ["O", 0.5231, 0.4603, 0.1847], ["O", 0.3103, 0.8446, 0.7435], ["Al", 0.7104, 0.6821, 0.529], ["Al", 0.9678, 0.8657, 0.9434], ["O", 0.6117, 0.7583, 0.0309], ["O", 0.6691, 0.0589, 0.6547], ["O", 0.7218, 0.4168, 0.7995], ["Ga", 0.7796, 0.1024, 0.1111], ["Al", 0.4219, 0.7621, 0.6752], ["O", 0.161, 0.194, 0.9875], ["Al", 0.959, 0.2815, 0.6652], ["O", 0.2005, 0.1168, 0.5283], ["Ga", 0.3049, 0.4447, 0.3832], ["O", 0.8866, 0.0064, 0.1674], ["Al", 0.4065, 0.9785, 0.7485], ["O", 0.7579, 0.8358, 0.5276], ["O", 0.5644, 0.9242, 0.2295], ["O", 0.7635, 0.7521, 0.1716], ["Al", 0.6626, 0.3344, 0.6728], ["O", 0.7307, 0.6372, 0.6663], ["O", 0.0226, 0.9272, 0.5075], ["Al", 0.2949, 0.19, 0.6187], ["O", 0.1333, 0.9196, 0.2761], ["O", 0.41, 0.3219, 0.3904], ["O", 0.8485, 0.3722, 0.9703], ["O", 0.1624, 0.3508, 0.36], ["Al", 0.6077, 0.3596, 0.889], ["Al", 0.6101, 0.8909, 0.5464], ["O", 0.3407, 0.3395, 0.595], ["O", 0.9166, 0.1894, 0.0462], ["O", 0.5735, 0.455, 0.6298], ["Al", 0.1825, 0.8926, 0.8205], ["Al", 0.2942, 0.2513, 0.0301], ["O", 0.0109, 0.8258, 0.091], ["O", 0.2514, 0.5177, 0.7764], ["Al", 0.8797, 0.2351, 0.9014], ["O", 0.6593, 0.3954, 0.3345], ["Ga", 0.1272, 0.1388, 0.8345], ["Ga", 0.804, 0.1282, 0.5798], ["O", 0.2287, 0.2369, 0.7517], ["O", 0.3514, 0.6921, 0.5605], ["Al", 0.4655, 0.9563, 0.3379], ["O", 0.1662, 0.7229, 0.3975], ["Ga", 0.0455, 0.0987, 0.075], ["O", 0.4033, 0.1407, 0.0206], ["Al", 0.3409, 0.9992, 0.9976], ["O", 0.7247, 0.5952, 0.4044], ["Al", 0.2134, 0.0456, 0.2577], ["Al", 0.9621, 0.536, 0.1413], ["O", 0.0749, 0.3706, 0.6195], ["O", 0.7959, 0.1288, 0.8437], ["O", 0.2924, 0.0206, 0.8567], ["O", 0.3366, 0.3933, 0.9999], ["O", 0.6539, 0.0765, 0.0201], ["O", 0.9513, 0.5339, 0.7954], ["O", 0.4145, 0.1017, 0.6526], ["Al", 0.3974, 0.2202, 0.2815], ["Al", 0.839, 0.5104, 0.8943], ["O", 0.8395, 0.4628, 0.2006], ["O", 0.966, 0.1416, 0.6027], ["O", 0.7179, 0.6054, 0.9043], ["Al", 0.0824, 0.0449, 0.5872], ["Ga", 0.3656, 0.5048, 0.8797], ["O", 0.1174, 0.0092, 0.7319], ["O", 0.5769, 0.2575, 0.5517], ["O", 0.3668, 0.6112, 0.0049], ["Ga", 0.8048, 0.4633, 0.3583], ["Ga", 0.0707, 0.4257, 0.4682], ["O", 0.2852, 0.2734, 0.1842], ["Al", 0.3211, 0.7515, 0.0274], ["Al", 0.8772, 0.331, 0.1185], ["Al", 0.6534, 0.0923, 0.8196], ["O", 0.5962, 0.3107, 0.0305], ["O", 0.5502, 0.0084, 0.4598], ["O", 0.2372, 0.9976, 0.1113], ["O", 0.4513, 0.532, 0.4304], ["Ga", 0.5446, 0.8269, 0.9075], ["O", 0.8068, 0.0503, 0.4474], ["O", 0.9205, 0.417, 0.4467], ["Al", 0.7661, 0.7085, 0.0099], ["Al", 0.6244, 0.3345, 0.1941], ["O", 0.0865, 0.685, 0.618], ["Al", 0.4472, 0.7084, 0.4244], ["Ga", 0.3858, 0.4969, 0.1199], ["O", 0.8243, 0.834, 0.9473], ["O", 0.5688, 0.7422, 0.5111], ["O", 0.8047, 0.2822, 0.6318], ["Ga", 0.0187, 0.6622, 0.7528], ["O", 0.2064, 0.8309, 0.967], ["O", 0.5928, 0.2372, 0.7948], ["O", 0.5385, 0.9817, 0.8453], ["O", 0.4189, 0.8666, 0.0073], ["O", 0.4973, 0.893, 0.6493], ["O", 0.5157, 0.4765, 0.8552], ["O", 0.2048, 0.5165, 0.4894], ["O", 0.5087, 0.7097, 0.7937], ["Al", 0.6092, 0.7885, 0.1849], ["Al", 0.5457, 0.1126, 0.5729], ["Al", 0.1544, 0.8628, 0.1206], ["O", 0.533, 0.6862, 0.2779], ["Al", 0.868, 0.9161, 0.4584], ["O", 0.53, 0.2093, 0.2115], ["O", 0.3857, 0.8383, 0.3799], ["O", 0.2878, 0.5313, 0.2449], ["O", 0.1003, 0.1483, 0.2223], ["O", 0.0405, 0.0058, 0.9454], ["O", 0.3553, 0.0749, 0.3098], ["O", 0.0448, 0.8019, 0.8246], ["Al", 0.1883, 0.6499, 0.2607], ["Al", 0.4815, 0.3837, 0.5285], ["O", 0.9245, 0.828, 0.345], ["O", 0.2492, 0.7483, 0.1623], ["Al", 0.072, 0.8419, 0.3891], ["Ga", 0.2173, 0.3908, 0.6941], ["Al", 0.5457, 0.1689, 0.0636], ["Al", 0.2049, 0.6621, 0.5352], ["Ga", 0.6276, 0.5756, 0.7674], ["Ga", 0.8852, 0.8496, 0.1904], ["O", 0.8952, 0.6002, 0.0217], ["O", 0.029, 0.3789, 0.1425]]}, "structure_after_r2scan": {"lattice_angstrom": [[11.4, -0.156, 0.005], [-0.156, 11.452, -0.002], [0.005, -0.002, 11.705]], "sites_fractional": [["O", 0.9947, 0.2449, 0.8147], ["O", 0.0543, 0.622, 0.2226], ["Ga", 0.582, 0.5403, 0.3235], ["O", 0.7609, 0.2519, 0.1882], ["Al", 0.1311, 0.2983, 0.2236], ["O", 0.528, 0.4629, 0.1816], ["O", 0.3086, 0.8418, 0.7428], ["Al", 0.7143, 0.6874, 0.5319], ["Al", 0.9614, 0.8652, 0.9385], ["O", 0.6066, 0.7543, 0.033], ["O", 0.6697, 0.0607, 0.641], ["O", 0.7261, 0.4134, 0.8], ["Ga", 0.7786, 0.1004, 0.1273], ["Al", 0.4218, 0.7606, 0.6777], ["O", 0.1594, 0.1923, 0.9893], ["Al", 0.9577, 0.2783, 0.6726], ["O", 0.202, 0.1205, 0.5331], ["Ga", 0.3039, 0.443, 0.3833], ["O", 0.8949, 0.0059, 0.1686], ["Al", 0.4068, 0.9779, 0.7478], ["O", 0.7614, 0.8448, 0.5302], ["O", 0.5629, 0.9212, 0.2336], ["O", 0.7624, 0.7517, 0.1689], ["Al", 0.6643, 0.3385, 0.6708], ["O", 0.7361, 0.6452, 0.6689], ["O", 0.0257, 0.9284, 0.5031], ["Al", 0.2958, 0.1927, 0.6254], ["O", 0.1321, 0.9113, 0.2706], ["O", 0.4072, 0.3201, 0.3933], ["O", 0.8487, 0.3734, 0.9752], ["O", 0.1599, 0.3464, 0.3605], ["Al", 0.6071, 0.3553, 0.8862], ["Al", 0.612, 0.8966, 0.548], ["O", 0.3431, 0.3432, 0.6001], ["O", 0.9129, 0.1897, 0.0498], ["O", 0.5783, 0.4604, 0.6292], ["Al", 0.1813, 0.8901, 0.8186], ["Al", 0.2943, 0.25, 0.0335], ["O", 0.0066, 0.8256, 0.0837], ["O", 0.2527, 0.5192, 0.7803], ["Al", 0.8751, 0.2348, 0.908], ["O", 0.6594, 0.3976, 0.3347], ["Ga", 0.1227, 0.1364, 0.8388], ["Ga", 0.8051, 0.1357, 0.5615], ["O", 0.2273, 0.2377, 0.7555], ["O", 0.353, 0.6888, 0.5628], ["Al", 0.4621, 0.9533, 0.3382], ["O", 0.1659, 0.7198, 0.3987], ["Ga", 0.0377, 0.0936, 0.0762], ["O", 0.4035, 0.1412, 0.0206], ["Al", 0.339, 0.9996, 0.9944], ["O", 0.7297, 0.5996, 0.4088], ["Al", 0.2105, 0.0417, 0.2505], ["Al", 0.9628, 0.5422, 0.1393], ["O", 0.0742, 0.3686, 0.6221], ["O", 0.7854, 0.1293, 0.852], ["O", 0.2933, 0.0194, 0.8548], ["O", 0.3373, 0.3934, 0.0031], ["O", 0.6504, 0.0613, 0.0487], ["O", 0.9521, 0.5295, 0.7978], ["O", 0.4149, 0.1025, 0.6532], ["Al", 0.3957, 0.2202, 0.2833], ["Al", 0.8376, 0.5089, 0.8961], ["O", 0.8394, 0.4679, 0.2008], ["O", 0.964, 0.139, 0.606], ["O", 0.715, 0.6019, 0.9053], ["Al", 0.083, 0.0447, 0.5896], ["Ga", 0.3665, 0.5038, 0.8834], ["O", 0.1154, 0.0071, 0.7322], ["O", 0.5773, 0.2621, 0.5483], ["O", 0.3704, 0.6113, 0.006], ["Ga", 0.8072, 0.4687, 0.3579], ["Ga", 0.0705, 0.4176, 0.471], ["O", 0.2854, 0.2734, 0.1857], ["Al", 0.3247, 0.752, 0.0239], ["Al", 0.8781, 0.3327, 0.1212], ["Al", 0.6514, 0.0953, 0.7977], ["O", 0.6013, 0.3055, 0.0272], ["O", 0.5471, 0.0092, 0.4578], ["O", 0.2337, 0.9957, 0.1063], ["O", 0.4536, 0.5314, 0.4323], ["Ga", 0.5523, 0.8312, 0.9089], ["O", 0.8139, 0.0567, 0.432], ["O", 0.9196, 0.4142, 0.444], ["Al", 0.762, 0.7065, 0.0101], ["Al", 0.6266, 0.3375, 0.1939], ["O", 0.0865, 0.6843, 0.6186], ["Al", 0.4497, 0.7064, 0.4276], ["Ga", 0.3878, 0.4981, 0.1212], ["O", 0.8155, 0.8326, 0.9404], ["O", 0.5721, 0.7452, 0.5122], ["O", 0.8052, 0.2834, 0.6288], ["Ga", 0.0153, 0.6605, 0.7502], ["O", 0.2067, 0.8267, 0.964], ["O", 0.5892, 0.2379, 0.7844], ["O", 0.5434, 0.9845, 0.8407], ["O", 0.422, 0.8715, 0.0022], ["O", 0.4971, 0.8939, 0.6488], ["O", 0.5156, 0.4715, 0.8522], ["O", 0.2048, 0.5139, 0.4895], ["O", 0.5113, 0.7118, 0.7945], ["Al", 0.6076, 0.7882, 0.1848], ["Al", 0.5417, 0.1161, 0.566], ["Al", 0.1533, 0.856, 0.1153], ["O", 0.5341, 0.6859, 0.2814], ["Al", 0.8711, 0.9213, 0.4537], ["O", 0.5276, 0.2133, 0.2116], ["O", 0.3829, 0.8324, 0.3824], ["O", 0.2904, 0.5319, 0.2472], ["O", 0.0987, 0.1449, 0.2204], ["O", 0.0348, 0.0072, 0.942], ["O", 0.3525, 0.0713, 0.3069], ["O", 0.0407, 0.8005, 0.8235], ["Al", 0.1948, 0.6535, 0.2611], ["Al", 0.4822, 0.3886, 0.5287], ["O", 0.9223, 0.826, 0.3452], ["O", 0.2553, 0.7495, 0.1588], ["Al", 0.0724, 0.8385, 0.388], ["Ga", 0.2181, 0.3921, 0.6973], ["Al", 0.5479, 0.1642, 0.0686], ["Al", 0.2042, 0.6603, 0.5347], ["Ga", 0.6289, 0.5785, 0.7668], ["Ga", 0.8892, 0.8472, 0.1916], ["O", 0.8942, 0.6031, 0.0205], ["O", 0.0304, 0.3822, 0.146]]}, "run_times": ["r²SCAN and HSE06 on the channel's crystal in our DFT code (8 atoms): 44 s on 16 vCPUs (Intel Xeon).", "melt and quench of the insulator on the channel with PET-MAD, 10 runs (254 atoms): 967 to 1,960 s each on 16 vCPUs (AMD EPYC, Intel Xeon).", "r²SCAN relaxation of the stack in our DFT code, 10 runs (254 atoms): 199 to 619 s each on 16 vCPUs (AMD EPYC, Intel Xeon).", "melt, quench and vibrations of the glass with PET-MAD, on its energy's gradient, 6 runs (125 atoms): 5,572 to 5,765 s each on 4 vCPUs (AMD EPYC).", "r²SCAN relaxation of the glass in our DFT code, 6 runs (125 atoms): 160 to 303 s each on 16 vCPUs (AMD EPYC, Intel Xeon).", "levels of the glass in our DFT code, once with HSE06 and twice with dielectric-dependent PBE0, 6 runs (125 atoms): 225 to 389 s each on 16 vCPUs (AMD EPYC, Intel Xeon)."]}